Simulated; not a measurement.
{"formula": "GeS", "space_group": "P2_1/m", "property": "point defect", "of": {"defect": "F on S's site"}, "method": {"name": "DD-RSH-CAM supercell at one k-point, with the atoms held where r²SCAN+rVV10 left them after a search in PBEsol, and corrected for its size", "program": "VASP 6.6.1, with our DFT code for the band gap and the permittivities, and pydefect 0.10.1 for the correction", "known_error": "Seventeen donors' levels were 0.19 eV from measured ones on average, but the six deeper than 0.1 eV were 0.4 off and the worst 1.7."}, "notes": ["Charges from +1 to −3 were calculated, in a supercell of 48 atoms whose images lie 10.6 Å apart. There, at one mean-value k-point, away from Γ, VASP relaxed 19 defect structures with PBEsol, and then, with r²SCAN+rVV10, the best at each charge that the defect held. A relaxation stops, often at its first step in the second functional, once it is predicted to gain under 4 meV more in the first or 8 meV in the second, and that gain is counted. One that runs out of steps may have up to 50 meV left. The size correction (after Kumagai and Oba) uses a static permittivity of 10 to 40 by axis.", "VASP then ran DD-RSH-CAM on four of the defect's structures and on the perfect cell, with the atoms held. Those are the states that were stable in r²SCAN or might become so, and the hybrid hasn't tested any other charge. The valence-band top is the perfect cell's highest level, moved by r²SCAN's step from its k-point to the true top, and the gap of 0.4 eV is DD-RSH-CAM's by our DFT code. DD-RSH-CAM's share of exact exchange falls from 100% at short range to 8% at long range, which is the inverse of the crystal's electronic permittivity, and is half way between at 0.4 Å.", "Only the nearest neighbours are listed, so longer bonds may be left out.", "A shallow level's depth isn't the hybrid's own, since the model takes its mass and permittivity from the study in r²SCAN."], "caution": "Some of these results are doubtful; see the notes after them.", "values": {"host_band_gap_eV": 0.39, "stable_charges": [1, 0], "transition_levels": [{"charges": "+1/0", "above_valence_band_eV": 0.39, "below_conduction_band_eV": 0.0, "kind": "shallow donor"}]}, "structure": {"cell": {"a": 4.495, "b": 3.636, "c": 5.639, "beta": 110.66}, "sites": [["Ge", "2e", 0.2421, 0.25, 0.389], ["S", "2e", 0.1326, 0.25, 0.7771]], "relaxed_in": "r²SCAN+rVV10", "starting_structure": "a calculated one from the Alexandria database"}, "ground_state": {"method": "r²SCAN+rVV10", "program": "our DFT code", "energy_above_hull_meV_per_atom": 50, "magnetic_order": "none"}, "notes_on_the_results": {"notes": ["The perfect crystal gains by a distortion that a defect or a carrier set off in another calculation, so it is probably unstable at 0 K, and these numbers are for the undistorted form.", "As the Fermi level rises through the gap, the defect's charge goes from +1 to 0. (+1/0) is shallow: no deeper state of its electron was found, and a hydrogen-like model with a calculated band mass of 0.21 free-electron masses binds it by under 0.01 eV. No negative state was found to be stable in the gap (though the crossing (+1/−1) lies only 0.09 eV inside the conduction band).", "Counting from the valence-band top, the study from r²SCAN+rVV10's energies, in HSE06's gap of 0.5 eV, has (+1/−1) at 0.32 eV. That puts (+1/−1) 0.14 eV below HSE06's conduction-band bottom.", "At a charge of +1, it has 3 Ge at 1.95 to 2.58 Å, where S had 3 Ge at 2.42 Å, and lies 0.6 Å off the site.", "The remaining notes are on the crystal's structure and ground state.", "Another structure of this formula, a measured one (COD 2107064) in space group Pnma, whose strongest bonds, judged by their lengths, form layers, lies 30 meV per atom below the crystal.", "In r²SCAN+rVV10, a gap as narrow as this crystal's is often half the real one, or less."]}, "run_times": {"this_property": ["Our DFT code, r²SCAN DFPT permittivity and Born charges with their ground state (4 atoms, 420 k-points, further k-points of its own for the field's response): 26 s on 16 vCPUs (AMD EPYC).", "Our DFT code, RPA@r²SCAN dielectric matrix at one q-point with its ground state (4 atoms, 9 k-points, 774 empty bands, 150 eV screening cutoff): 12 s on 4 vCPUs (Intel Xeon).", "Our DFT code, DD-RSH-CAM single point (4 atoms, 180 k-points): 33 s on 16 vCPUs (AMD EPYC).", "Our DFT code, DD-RSH-CAM's screened stand-in single point with band energies, 3 runs (4 atoms, 180 k-points): from 49 s (bands at 5 k-points) to 90 s (bands at 9 k-points) on 16 vCPUs (AMD EPYC), summing to 3.6 min.", "Our DFT code, r²SCAN single point, 2 runs (4 atoms): 4 s (96 k-points) and 8 s (420 k-points) on 4 vCPUs (AMD EPYC).", "Our DFT code, r²SCAN single point with band energies, 4 runs (4 atoms, 270 k-points): from 5 s (bands at 20 k-points) to 10 s (bands at 390 k-points) on 4 vCPUs (AMD EPYC), summing to 29 s.", "Our DFT code, HSE06 single point with band energies, 3 runs (4 atoms, 180 k-points): from 54 s (bands at 5 k-points) to 69 s (bands at 10 k-points) on 16 vCPUs (AMD EPYC), summing to 3.0 min.", "Our DFT code, r²SCAN single point with band energies (4 atoms, 200 k-points, bands at 4 k-points): 6 s on 4 vCPUs (AMD EPYC).", "Our DFT code, r²SCAN DFPT Γ-point phonons, permittivity and Born charges with their ground state (4 atoms, 420 k-points, further k-points of its own for the field's response): 32 s on 16 vCPUs (AMD EPYC).", "pydefect, finite-size charge corrections, 23 runs: 2 to 3 s each on 4 vCPUs, summing to 48 s.", "Its runs, timed or not, include those on the perfect crystal, and the semilocal search for the defect's structures."]}}